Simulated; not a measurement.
{"step": "cyclo[CH(O)CHCHCHCH]* → (Cp)* + O*", "abbreviations": {"Cp": "cyclopentadienyl, C5H5"}, "face": "Mo(111)", "about": "Part of a network of reactions for the thermal atomic layer deposition of Mo on itself. The slab was cut from the crystal at rev-vdW-DF2's lattice (a = 3.149 Å), and is 9.7 Å thick, with its lowest 50% of atoms held. In rev-vdW-DF2 its surface energy is 8% above that of the lowest face that was tried, (110). In rev-vdW-DF2's tests of this slab with Cl, CO and an adatom, a finer k-mesh than the energies' moved an energy of adsorption by up to 0.03 eV (1.5%), a wider cell (where the site was the same) by 0.010 eV (0.6%), and more held layers by 0.06 eV (3.7%), where the percentages are of those energies' mean size.", "method": "Plane-wave PAW DFT in our DFT code. rev-vdW-DF2 made the structures and vibrations, from starts that learned potentials proposed, and r²SCAN+rVV10, optB88-vdW and RPBE are single points on those structures. optB88-vdW is close kin to rev-vdW-DF2, so their agreement shows little, and RPBE has no dispersion, so it binds large fragments too weakly. A star marks what is adsorbed. Each fragment is alone in its cell on a clean face, where a film that grows is crowded and rough. Energies are electronic, with no zero-point energy unless they say so. The slab is Mo84, with its lowest 42 atoms held, in a cell of 1.20 nm² by 27.5 Å, with a dipole correction. Its k-mesh is 2×2 shifted for structures and 3×3 shifted for energies, which are extrapolated from a Gaussian smearing of 0.2 eV. Each energy had a search for lower electronic states. rev-vdW-DF2's also tested for a magnet, and the other methods have spin only where it found one. Wavenumbers are with the slab held still, so by the reduced mass the stretch of a bond to one of its atoms is too low, by up to about half where that atom is much the lighter. Reactants and products are each at their lowest found, and apart, from runs that aren't among those timed here. Atoms count as bonded within 1.22 times the sum of their covalent radii plus 0.1 Å, and hollows of different stacking aren't told apart.", "search": "The learned potential PET-MAD began 18 scans and 40 guesses with the bonds half made, and refined the lowest, which it also tried at 24 other places. Another learned potential climbed from 32 copies of the lowest tops. DFT tried 4 of the lowest paths, and a lower one may exist. Moves between sites and conformers are taken to be faster than the step. One calculator jumped between all these structures, which is the likely cause of any warning on its trajectory's energy.", "known_errors": ["Against 15 barriers of small molecules on Ru, Rh, Ir and NiAl, derived from measurements (three are those of functionals that match molecular beams, one of them RPBE), the mean absolute error was 0.41 eV (46% of the mean size) in rev-vdW-DF2, 0.50 (55%) in r²SCAN+rVV10, 0.35 (39%) in optB88-vdW and 0.16 (18%) in RPBE. On average rev-vdW-DF2 put the 7 from the gas 0.56 eV (77%) too low, the 5 splittings on the surface 0.29 eV (31%) too low and the 3 recombinations 0.28 eV (22%) too high. In rev-vdW-DF2, 29 differences between them of over 0.2 eV (0.87 on average) were 58% off, and 86% had the right sign. So rev-vdW-DF2 missed our pass mark (0.2 eV and 25%, with differences under 50% off and 85% right in sign). RPBE met it. Trends between faces are barely tested. No measured case had a halogen, a precursor or a large ligand, or was on Mo or a silicide.", "A random 162 steps were searched again on PET-MAD alone, about three times as hard and from another seed. In rev-vdW-DF2 its top was over 0.1 eV lower (about 14% of a typical barrier) in 24, and that much higher in 11. Only 10 of the lower ones were converged saddles that lead to the products, and those were at most 0.5 eV lower.", "As a test of the program alone, VASP made r²SCAN+rVV10 single points on the same structures for 1099 steps of smaller fragments without spin. Its barriers differed from our DFT code's by a mean 0.004 eV (0.6% of their mean size), and by at most 0.03."], "outcome": "The top is a saddle that was converged on DFT's forces, with a negative curvature along its mode. DFT relaxations from its two sides gave the structures before and after it. Those could stop at 0.05 eV/Å, so either may be a shelf and no true minimum.", "top_above_the_reactants_eV": {"rev-vdW-DF2": 0.27, "r²SCAN+rVV10": 0.24, "optB88-vdW": 0.3, "RPBE": 0.58, "range": "0.34 eV, 98% of their mean size (0.06 eV without RPBE)"}, "reaction_energy_eV": {"rev-vdW-DF2": -1.4, "r²SCAN+rVV10": -1.45, "optB88-vdW": -1.45, "RPBE": -1.38, "range": "0.07 eV, 5% of their mean size (0.05 eV without RPBE)", "signs": "agree"}, "rates": {"about": "By transition-state theory, at kT/h over the highest in free energy of the top and the two sides, with no tunnelling, diffusion or count of equivalent paths. Where two fragments meet, a constant is per site, and is to be multiplied by both coverages. The adsorbate's atoms vibrate harmonically on a rigid slab, with imaginary modes and those under 50 cm⁻¹ raised to that, which understates the entropy of what is loosely bound.", "°C": [200, 300, 400], "forward": {"rev-vdW-DF2_zero_point_change_to_the_top_eV": -0.05, "rev-vdW-DF2_prefactor_over_the_top_at_300_°C_per_s": "1.3e+13", "log10_rate_constant_per_s": {"rev-vdW-DF2": [10.6, 11.1, 11.5], "r²SCAN+rVV10": [11.0, 11.4, 11.7], "optB88-vdW": [10.4, 10.9, 11.3], "RPBE": [7.4, 8.5, 9.2], "range": [3.6, 2.9, 2.5], "range_without_RPBE": [0.6, 0.5, 0.4]}}, "backward": {"rev-vdW-DF2_zero_point_change_to_the_top_eV": -0.08, "rev-vdW-DF2_prefactor_over_the_top_at_300_°C_per_s": "7.0e+11", "log10_rate_constant_per_s": {"rev-vdW-DF2": [-5.2, -2.2, -0.1], "r²SCAN+rVV10": [-5.3, -2.3, -0.2], "optB88-vdW": [-5.9, -2.8, -0.6], "RPBE": [-8.1, -4.6, -2.2], "range": [2.9, 2.4, 2.1], "range_without_RPBE": [0.7, 0.6, 0.5]}}}, "in_rev-vdW-DF2": {"apart": {"cyclo[CH(O)CHCHCHCH]*": "O to 1 Mo; C to 1 Mo (×2); C to 2 Mo (×2)", "(Cp)*": "C to 1 Mo (×5)", "O*": "O to 4 Mo"}, "along_the_path": {"before": {"eV_against_the_top_on_the_structures_mesh": -0.12, "parting_O1–C2_Å": 1.47, "bonded": "O to 3 Mo; C to 1 Mo (×2); C to 2 Mo (×2)"}, "top": {"eV_against_the_top_on_the_structures_mesh": 0.0, "parting_O1–C2_Å": 1.74, "bonded": "O to 4 Mo; C to 1 Mo (×2); C to 2 Mo (×2)"}, "after": {"eV_against_the_top_on_the_structures_mesh": -1.31, "parting_O1–C2_Å": 2.8, "bonded": "O to 4 Mo; C to 1 Mo (×3); C to 2 Mo (×2)"}}, "at_the_top": {"bonds_to_the_slab_Å": {"O1–Mo(s)": [2.15, 2.16, 2.2, 2.52], "C4–Mo(s)": [2.48], "C6–Mo(s)": [2.18], "C8–Mo(s)": [2.39, 2.5], "C10–Mo(s)": [2.33, 2.43]}, "own_bonds_Å": {"O1–C2": 1.74, "C2–C4": 1.47, "C4–C6": 1.43, "C6–C8": 1.46, "C2–C10": 1.5, "C8–C10": 1.51}, "bader_charge_e": -1.64, "bader_charges_e": {"O1": -1.05, "C2": 0.18, "C4": -0.16, "C6": -0.2, "C8": -0.25, "C10": -0.33}, "work_function_eV": {"clean": 4.27, "with_it": 3.8}, "d_band_centre_of_the_bonded_atoms_when_clean_eV": -0.16, "largest_move_of_a_slab_atom_Å": 0.15, "wavenumbers_cm-1": "372i 141 167 200 257 278 309 341 419 524 600 641 704 717 761 820 840 890 911 981 1008 1032 1113 1174 1210 1248 1302 1342 2893 2957 2995 3082 3102", "structure_Å": "O1 0.00 0.00 0.53; C2 0.72 -0.78 1.90; H3 -0.08 -0.47 2.59; C4 2.07 -0.23 2.11; H5 2.23 0.74 2.60; C6 2.99 -1.32 2.22; H7 3.93 -1.31 2.77; C8 2.35 -2.51 1.68; H9 2.73 -3.49 2.03; C10 0.87 -2.23 1.59; H11 0.25 -2.93 2.19; Mo(s) 0.91 -0.36 -1.45; Mo(s) -1.78 0.15 -0.68; Mo(s) 0.03 2.09 -0.02; Mo(s) -0.84 -2.32 0.01; Mo(s) 3.41 -0.87 0.13; Mo(s) 1.73 -2.78 -0.61"}}, "run_times": ["a search for a fragment's poses with the learned potential PET-MAD (95 atoms): 689 s on 16 vCPUs (Intel Xeon).", "a search for a step's saddles with the learned potential PET-MAD (95 atoms): 1,429 s on 16 vCPUs (AMD EPYC).", "rev-vdW-DF2 search for a saddle and its ends in our DFT code, with the learned potential PET-MAD choosing the steps, 2 runs (95 atoms): 827 to 1,817 s each on 16 vCPUs (AMD EPYC, Intel Xeon).", "rev-vdW-DF2 relaxation of a slab in our DFT code (84 atoms): 71 s on 16 vCPUs (Intel Xeon).", "rev-vdW-DF2 single point on a slab in our DFT code, with a search for lower electronic states, 3 runs (84 to 95 atoms): 73 to 1,587 s each on 16 vCPUs (AMD EPYC, Intel Xeon).", "r²SCAN+rVV10 single point on a slab in our DFT code, with a search for lower electronic states, 2 runs (84 to 95 atoms): 220 to 306 s each on 16 vCPUs (AMD EPYC).", "optB88-vdW single point on a slab in our DFT code, with a search for lower electronic states, 2 runs (84 to 95 atoms): 70 to 90 s each on 16 vCPUs (AMD EPYC).", "RPBE single point on a slab in our DFT code, with a search for lower electronic states, 2 runs (84 to 95 atoms): 80 to 95 s each on 16 vCPUs (AMD EPYC).", "searches for saddles and their ends with a learned potential, and not DFT (95 atoms): 17 s on one shared H100.", "rev-vdW-DF2 force constants of an adsorbate by finite differences in our DFT code, 2 runs (95 atoms): 943 to 3,707 s each on 16 vCPUs (AMD EPYC, Intel Xeon)."]}